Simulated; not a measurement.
{"formula": "Ba21Ge2O5", "space_group": "Fd-3m", "property": "magnetic moments under pressure", "method": {"name": "r²SCAN, from cells of slightly less and more volume with the shape and atoms relaxed, at 0 K", "program": "dft", "known_error": "In our tests of r²SCAN on three strongly magnetic metals, the net moment's fall with pressure was within 12% of the measured one in two of them, but three times too small in YFe₂, and in 29 crystals whose d ln m/d ln V was 1 or more, another meta-GGA found no magnetic order in half, and typically differed by a factor of two in the rest."}, "caution": "Some of these results are doubtful; see the notes after them.", "values": {"log_moment_slope_with_log_volume": 0.09, "hydrostatic_bulk_modulus_GPa": 17.0}, "structure": {"origin_choice": 2, "cell": {"a": 21.209}, "sites": [["Ba", "8a", 0.125, 0.125, 0.125], ["Ba", "16c", 0, 0, 0], ["Ba", "48f", 0.4997, 0.125, 0.125], ["Ba", "96g", 0.0499, 0.0499, 0.3302], ["Ge", "16d", 0.5, 0.5, 0.5], ["O", "8b", 0.375, 0.375, 0.375], ["O", "32e", 0.2836, 0.2836, 0.2836]], "relaxed_in": "r²SCAN", "starting_structure": "a calculated one from the Open Quantum Materials Database"}, "ground_state": {"method": "r²SCAN", "program": "dft", "energy_above_hull_meV_per_atom": 40, "magnetic_order": "antiferromagnetic"}, "notes_on_the_results": {"notes": ["With 2% less and more volume (steps of 0.02 in ln V), and the shape and atoms relaxed, in the same magnetic order, the pressure changes by +0.35 and −0.33 GPa, which is a bulk modulus of 17.0 GPa.", "The integral of the spin density's size, which is 0.41 μB per atom, changes by −0.20% when squeezed and by +0.14% when stretched, so d ln m/d ln V is 0.09.", "Its elastic constants didn't settle whether the structure is mechanically stable, and these results are for it with its symmetry kept.", "The remaining notes are on the crystal's structure and ground state.", "Only some starts reach its moments, and DFT often gives such a metal moments that the real one lacks, so this one's may not be real.", "In its magnetic order, a distortion shifts atoms by up to 0.05 Å, which is averaged out in the structure that is given."]}, "run_times": {"this_property": ["r²SCAN relaxation in a fixed cell, 5 runs (112 atoms, 24 k-points, spin-polarised): from 11 min to 23 min (both of those: 4 steps) on 32 vCPUs (Intel Xeon), summing to 75 min.", "r²SCAN relaxation in a fixed cell (112 atoms, 24 k-points, spin-polarised, 1 step): 15 min on 16 vCPUs (Intel Xeon).", "Together these used 44 vCPU-hours."]}}